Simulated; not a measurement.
{"formula": "ScSnTaO6", "space_group": "P4_2nm", "property": "large polarons", "method": {"name": "r²SCAN, by Fröhlich's model and Feynman's solution of it, from the band masses, the Born charges and the vibrations at Γ", "program": "dft", "known_error": "In our tests on six simple semiconductors and halides, the electrons' coupling lay within 20% of the value that follows from measurements in five (listed by Devreese, arXiv:cond-mat/0004497) and was half of it in CuCl (whose measured phonon we took from memory), and holes, edges of d or f bands and compounds of Pb, Bi or Po weren't tested."}, "notes": ["Spin–orbit coupling is left out. Where an edge is made of the levels of Sn or Ta, other than s levels, it can change that carrier's mass severalfold, and the other values change with the mass.", "Masses are in electron masses, at the polar phonons' energy from each band edge, and α is the Fröhlich coupling. The model leaves out short-range forces, which can trap a carrier whatever its α.", "The remaining notes are on the crystal's structure and ground state.", "In a wide-gap oxide of Ti, V, Nb, Ta, Mo or W, the gap in r²SCAN is typically 0 to 15% below the measured edge of absorption, by our tests."], "caution": "Some of these results are doubtful; see the notes after them.", "values": {"electron_frohlich_coupling": 2.44, "electron_polaron_binding_meV": 208, "electron_polaron_mass_m_e": 1.8, "hole_frohlich_coupling": 3.11, "hole_polaron_binding_meV": 269, "hole_polaron_mass_m_e": 3.6, "mean_longitudinal_polar_phonon_meV": 83}, "structure": {"cell": {"a": 4.769, "c": 9.457}, "sites": [["Sc", "2a", 0, 0, 0], ["Sn", "2a", 0, 0, 0.3318], ["Ta", "2a", 0, 0, 0.6678], ["O", "4c", 0.1896, 0.1896, 0.5038], ["O", "4c", 0.1945, 0.1945, 0.8228], ["O", "4c", 0.2036, 0.2036, 0.1693]], "relaxed_in": "r²SCAN", "starting_structure": "a calculated one from the Alexandria database"}, "ground_state": {"method": "r²SCAN", "program": "dft", "energy_above_hull_meV_per_atom": 36, "magnetic_order": "none"}, "notes_on_the_results": {"notes": ["ε∞ is 4.53 and ε₀ is 22.2, and 1/ε∞ − 1/ε₀, as a mean over directions, is 0.176. The longitudinal polar modes that screen most lie between 51 and 96 meV.", "Electrons, at Γ: the conductivity mass is 1.0, and α uses ⟨√m⟩² = 1.1. Summed over the polar modes, α is 2.44, and with a mean phonon of 82 meV the length √(ħ/2mω) is 6.4 Å. The polaron is bound by 208 meV, and its mass is 1.8. With the band's anisotropy, the coupling is taken to add to the polaron's mass as α = 2.72 would in a round band. By direction and band, the masses run from about 0.55 to 1.9 or more, so one mass stands for them only roughly.", "Holes, at Γ: the conductivity mass is 1.9, and α uses ⟨√m⟩² = 1.9. Summed over the polar modes, α is 3.11, and with a mean phonon of 83 meV the length √(ħ/2mω) is 5.0 Å. The polaron is bound by 269 meV, and its mass is 3.6. So heavy a carrier, with so short a length, may really be a small polaron, which this model doesn't describe."]}, "run_times": {"this_property": ["r²SCAN DFPT Γ-point phonons, permittivity and Born charges with their ground state (18 atoms, 75 k-points, further k-points of its own for the field's response): 27 s on 16 vCPUs (AMD EPYC).", "r²SCAN single point with band energies (18 atoms, 75 k-points, bands at 49 k-points): 28 s on 4 vCPUs (Intel Xeon).", "Together these used 9.1 vCPU-minutes."]}}